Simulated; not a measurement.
{"formula": "SrMnIrSi2", "space_group": "I-4m2", "property": "orbital make-up of the electronic states", "method": {"name": "r²SCAN, with Löwdin's projections of the states", "program": "our DFT code", "known_error": "In our tests on 61 crystals, our DFT code and VASP agreed within 0.05 eV on a centre and 1 point on a share nine times in ten, but another choice of orbitals often changes a share by 10 to 60% of itself, and typically moves a centre by 0.1 eV, or by 0.3 for an early metal's d and 0.7 for a metal's p."}, "notes": ["Our DFT code projects the states on free atoms' orbitals, made orthogonal by Löwdin's method, and our own script averages over energy, so counts and shares are approximate.", "A shell's centre is the mean energy of the middle 80% of its filled states, over all its element's atoms, and its marks are the means around their 10% and 90% points. Its count includes its share of the bonds, so a formally empty shell has one too.", "Energies are from the Fermi level, and states are counted down to −12 eV, or −17 for Si 3p. A shell may have gaps between its marks, so its centre is a mean and needn't be a level. Weight in a distant band can pull a mark far out, and the centre too.", "Densities of states are of both spins, and are converged to about 5%, except beside narrow peaks and in dips. Those at the Fermi level are averaged over about 0.1 eV, so beside a steep edge they take in its tail.", "The rest of the states lies in shells that aren't named, such as most elements' outer s, or in no orbital, as between the atoms. Most metals' empty p shells aren't projected on, so their neighbours' counts and shares take in part of that weight.", "The empty d shell of Sr is projected on for the shares, and not for the counts.", "The d shell of Sr is wide enough to take in part of the neighbours' states, so its weight at the Fermi level can be too high.", "These states are calculated without spin–orbit coupling, which would split Ir 5d.", "The remaining notes are on the crystal's structure and ground state.", "r²SCAN can give a metal moments that are too large, or that the real one lacks, and can choose the wrong order."], "caution": "The crystal's structure or ground state is in some doubt; see the notes after the results.", "structure": {"cell": {"a": 4.08, "c": 10.678}, "sites": [["Sr", "2a", 0, 0, 0], ["Mn", "2c", 0, 0.5, 0.25], ["Ir", "2d", 0, 0.5, 0.75], ["Si", "4e", 0, 0, 0.3727]], "relaxed_in": "r²SCAN", "starting_structure": "a calculated one from the Alexandria database"}, "values": {"filled_shells": {"Mn 3d": {"electrons_per_atom": 5.8, "centre_eV": -2.88, "lower_mark_eV": -4.7, "upper_mark_eV": -1.1}, "Ir 5d": {"electrons_per_atom": 8.2, "centre_eV": -3.46, "lower_mark_eV": -5.6, "upper_mark_eV": -1.4}, "Si 3p": {"electrons_per_atom": 3.2, "centre_eV": -3.46, "lower_mark_eV": -5.9, "upper_mark_eV": -1.0}}, "states_at_the_fermi_level_per_eV_per_atom": 0.36, "mean_states_per_eV_per_atom_in_ranges_from_the_fermi_level": {"−1.5 to 0 eV": 0.48, "−0.3 to 0 eV": 0.32, "0 to 0.3 eV": 0.39, "0 to 1.5 eV": 0.61}, "shares_at_the_fermi_level_percent": {"Mn 3d": 28, "Ir 5d": 22, "Si 3p": 22, "Sr 4d": 15, "the rest": 13}, "states_at_the_fermi_level_per_eV_per_atom_of_its_element": {"Sr 4d": 0.27, "Mn 3d": 0.51, "Ir 5d": 0.41, "Si 3p": 0.2}}, "ground_state": {"method": "r²SCAN", "program": "our DFT code", "energy_above_hull_meV_per_atom": 24, "magnetic_order": "ferromagnetic", "kind_of_order_is_decided_in_this_method": false}, "notes_on_the_results": {"notes": ["Within 1.5 eV of the Fermi level the density of states, per eV and atom and averaged over about 0.1 eV, is highest (0.91) at +0.65 eV. Within 1.5 eV of the Fermi level it is lowest (0.29) at −0.30 eV.", "The remaining notes are on the crystal's structure and ground state.", "The magnetic order is undecided, since the lowest states are too close to rank with confidence."]}, "run_times": {"this_property": ["Our DFT code, r²SCAN single point with density of states, 2 runs (5 atoms, 9×9×9 k-mesh, 17×17×17 k-mesh for the density of states, spin-polarised): 31 to 33 s each on 16 vCPUs (AMD EPYC).", "Of these, the runs added for the analysis of the shells (methods run: r²SCAN) used 8.3 vCPU-minutes.", "Of these, the runs added for the analysis of the Fermi level (methods run: r²SCAN) used 8.8 vCPU-minutes.", "A calculation may also rest on runs that weren't added for it."]}}